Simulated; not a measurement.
{"formula": "CuAuIn2Te4", "space_group": "I-4", "property": "lattice thermal conductivity", "of": {"temperature_K": 600}, "method": {"name": "the phonons' Boltzmann equation with three-phonon, four-phonon and isotope scattering but none by electrons, and wave-like tunnelling between branches, on forces from r²SCAN+rVV10", "program": "The DFT code, phono3py 4.13 and FourPhonon 1.3, with our own scripts for the force constants", "known_error": "In our tests near 300 K, some in PBEsol, crystals that were too anharmonic for this method or had imaginary modes came out at 0.3 to 4 times the measured value."}, "notes": ["Cu and Au are ordered here on sites with like surroundings, over which a real sample may mix them at random. The conductivity is the ordered model's. Scattering by disorder is left out, so the disordered alloy's may be several times lower, above all where it mixes unlike masses.", "An element's sites are numbered in the order in which the structure lists them.", "The supercells' electrons are smeared by 0.2 eV, which weakens any anomaly that comes from the Fermi surface.", "Wavevectors q are in the reciprocal axes of the conventional cell.", "The values leave out spin–orbit coupling.", "The remaining notes are on the crystal's structure and ground state.", "r²SCAN+rVV10 puts Cu's and Ag's filled d levels too high, so such a compound's gap is typically 0.6 to 1.1 eV too narrow, and can close."], "caution": "Some of these results are doubtful; see the notes after them.", "values": {"conductivity_W_per_m_K": null}, "structure": {"cell": {"a": 6.293, "c": 12.62}, "sites": [["Cu", "2a", 0, 0, 0], ["Au", "2c", 0, 0.5, 0.25], ["In", "2b", 0, 0, 0.5], ["In", "2d", 0, 0.5, 0.75], ["Te", "8g", 0.2267, 0.2386, 0.1202]], "relaxed_in": "r²SCAN+rVV10", "starting_structure": "a calculated one from the Open Quantum Materials Database"}, "ground_state": {"method": "r²SCAN+rVV10", "program": "dft", "energy_above_hull_meV_per_atom": 25, "magnetic_order": "none"}, "notes_on_the_results": {"notes": ["The conductivity isn't settled, since in displacements as large as thermal motion's at 600 K the cubic forces are 32.9% of the harmonic ones, and we trust force constants of the lattice at rest only up to 30%. The fitted force constants give no imaginary phonon.", "Its phonons' widths are on average 12.5% of their frequencies, where we trust this perturbation theory only up to 8%. Without four-phonon scattering, whose calculated rates are unsure once they are so high, the mean width would be 7.8%. The solution itself came to 0.49 W/(m K), as a mean over directions. That and the figures below may be far off, and count as no values. In our tests, crystals that were too anharmonic mostly came out at 0.4 to 0.9 times their measured conductivities, but CuI at 4 times. The force constants were fitted to the forces in 178 randomly displaced supercells, without the long-range forces of Born charges, which need a gap.", "By direction, the solution came to 0.51 W/(m K) in the plane of a and b, and 0.43 along c.", "In r²SCAN+rVV10 the crystal has no gap, or one of under 0.1 eV. Heat that electrons carry, which is most of a good metal's, is left out, and so is their scattering of phonons. In our test, InAs, InSb and black phosphorus, whose calculated gaps are under 0.1 eV, came within 13% of their measured conductivities. Cu, TiC and θ-TaN came within 15% of the lattice's part in published calculations that have that scattering, but W was 4 times as high. Al was about 2 to 3.5 times as high as published even without it. TiN, HfN, TaC and NbC, which were checked for their high values, were 4 to 9 times as high as published lattice parts.", "The heat capacity is 1.32 MJ/(m³ K). In displacements as large as classical thermal motion's, the cubic forces are 33% of the harmonic ones. The strongest bonds set that figure, which says little of a loosely held atom. Over all the modes, most of which carry little heat, the phonons' widths are on average 12.5% of their frequencies, and would be 7.8% without four-phonon scattering. Four-phonon collisions make 44% of the scattering of those that carry the heat.", "Half of the heat is carried by phonons below 19 cm⁻¹, and nine tenths below 68, in a spectrum that reaches 177 and whose widest gap runs from 142 to 152. Half is carried by free paths of over 9.4 nm, in modes that hold 0.48% of the heat capacity. Half is carried by phonons that are faster than 1.5 km/s, and half by those that live longer than 6.5 ps. These medians follow whichever modes still carry the heat, so more scattering can raise them.", "By frequency, in steps of 10 cm⁻¹ from zero, the shares of the heat are 25, 26, 7, 8, 12, 7, 7 and 5%, with 4% above 80. By branch, counted from the lowest at each wavevector, the first 6 carry 29, 20, 8, 6, 5 and 7%, and the other 18 together 25%.", "These are the 8 modes with the largest shares of the heat on this mesh of 1,210 wavevectors, each with its number of equivalent wavevectors, its frequency, speed and lifetime, and their joint share: branch 1 at q = (1/11, 0, 0), ×4, 9 cm⁻¹, 1.8 km/s, 83 ps, 7.1%; branch 2 at q = (1/11, 0, 0), ×4, 9 cm⁻¹, 1.8 km/s, 64 ps, 5.9%; branch 1 at q = (1/11, 0, 1/5), ×8, 9 cm⁻¹, 1.2 km/s, 76 ps, 5.5%; branch 2 at q = (1/11, 0, 1/5), ×8, 13 cm⁻¹, 1.7 km/s, 21 ps, 3.0%; branch 1 at q = (1/11, 1/11, 0), ×4, 8 cm⁻¹, 1.2 km/s, 85 ps, 3.0%; branch 3 at q = (0, 0, 1/5), ×2, 17 cm⁻¹, 3.1 km/s, 20 ps, 2.9%; branch 1 at q = (1/11, 1/11, 1/5), ×8, 12 cm⁻¹, 1.3 km/s, 38 ps, 2.7%; branch 3 at q = (1/11, 0, 0), ×4, 15 cm⁻¹, 3.0 km/s, 11 ps, 2.7%. The modes nearest Γ also stand for the longer waves that the mesh misses, so their shares, and those of the lowest frequencies, depend on the mesh. The four-phonon rates are sampled at random, so the lifetime and share of a mode that is scattered mostly that way can be far off.", "It would be 70% higher without four-phonon scattering, the same with one isotope of each element, and the same by relaxation times, which treat every collision as resisting the flow. Tunnelling between modes gives 29% of it, or 0.14 W/(m K), which is left out of the shares of the heat above. Our own correction for the longest sound waves, which phono3py's mesh samples poorly, gives 11% of the conductivity. In grains of 100 nm, whose walls scatter every phonon, it is 0.40 W/(m K), or 82% as much. That includes 0.14 W/(m K) of tunnelling, which was calculated again with the walls' scattering added to the modes' widths. Of the heat in those grains, tunnelling aside, half is carried below 36 cm⁻¹ and nine tenths below 71, and the lowest three branches carry 46%. With tunnelling, the conductivity within such a grain is 0.43 W/(m K) along a, 0.43 along b and 0.36 along c. Tunnelling isn't calculated again for the mean values without four-phonon scattering and with one isotope of each element, but is held at 0.14 W/(m K).", "By the fitted force constants, the lowest optical mode at Γ is 29 cm⁻¹, moving the atoms mostly perpendicular to c, with 49% of its kinetic energy on Au, 31% on Te and 13% on In (13% on In1); and the lowest mode of the waves that double the cell, at the zone-boundary point q = (0, 0, 1), is 22 cm⁻¹, moving the atoms mostly perpendicular to c, with 69% of its kinetic energy on Au and 25% on Te. Under 40 cm⁻¹ the fit can be off by tens of cm⁻¹, and can hide a weak instability. A mode can be low because its atoms are heavy, so these shares needn't show which atom is held most loosely.", "At 600 K its phonons are strongly damped. Heat then also shifts their frequencies, which is left out, and can change the value by a third or more.", "A separate calculation of its harmonic spectrum, by frozen waves, found no imaginary mode at its own wavevectors."]}, "run_times": {"this_property": ["Drawing of randomly displaced supercells: 1 s on 4 vCPUs (AMD EPYC).", "r²SCAN+rVV10 single point, 182 runs: from 12 s (24 atoms, 32 k-points) to 89 s (40 atoms, 3×3×3 k-mesh) on 16 vCPUs, summing to 89 min.", "phono3py and FourPhonon, phonon Boltzmann transport with three-phonon scattering and randomly sampled four-phonon processes, after a fit of force constants to given forces (8 atoms, 1,210 three-phonon q-points): 3.6 min on 16 vCPUs (Intel Xeon).", "Together these used 25 vCPU-hours."]}}